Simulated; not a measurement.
{"formula": "Ti8GaSb2", "space_group": "C2/m", "property": "Mössbauer parameters", "of": {"nucleus": "121Sb"}, "method": {"name": "r²SCAN", "program": "dft", "known_error": "In our tests its isomer shifts missed 16 measured ones by 0.5 mm/s on average, and its quadrupole couplings missed 83 measured ones of various elements, three of them Sb's, by 10% in the median."}, "notes": ["The parameters are for atoms at rest. Velocities are for the γ ray of 37.13 keV. The coupling is eQVzz, for the ground level's tabulated quadrupole moment Q of −543 mb (Stone, IAEA, INDC(NDS)-0833, 2021).", "The hyperfine field rests on the calculated magnetic order, leaves out its orbital and dipolar parts, and isn't given as a value. At Sb in Pd₂MnSb it was 15% too large (Phys. Rev. C 13, OSTI 7362589).", "The isomer shift is against InSb, from the density at the nucleus by a straight line that is fitted to the measured shifts of 16 sites. In our tests that line put InSb itself at +0.47 mm/s, and not at zero. How well it ranks similar crystals hasn't been tested.", "Spin–orbit coupling is left out, which can move the gradients at and beside Sb. In our tests it moved some heavy elements' by next to nothing, and Bi's in Bi₂Se₃ by over half.", "The gradients are those of the magnetic state, whose order, uneven filling of the orbitals or slight distortion can give a site a gradient or an asymmetry that the structure's symmetry forbids.", "The remaining notes are on the crystal's structure and ground state.", "r²SCAN can give a metal moments that are too large, or that the real one lacks, and can choose the wrong order."], "caution": "The crystal's structure or ground state is in some doubt; see the notes after the results.", "structure": {"cell": {"a": 15.521, "b": 3.881, "c": 6.992, "beta": 110.74}, "sites": [["Ti", "4i", 0.0786, 0, 0.4445], ["Ti", "4i", 0.1737, 0, 0.9227], ["Ti", "4i", 0.3593, 0, 0.7938], ["Ti", "4i", 0.4589, 0, 0.2405], ["Ga", "2a", 0, 0, 0], ["Sb", "4i", 0.2926, 0, 0.3372]], "relaxed_in": "r²SCAN", "starting_structure": "a calculated one from the Alexandria database"}, "values": {"sites": {"Sb": {"isomer_shift_mm_per_s": 1.91, "quadrupole_coupling_mm_per_s": -2.67, "Vzz_1e21_V_per_m2": 6.1, "asymmetry": 0.24, "Vzz_axis": "towards a neighbouring Ti", "contact_hyperfine_field_T": null}}}, "ground_state": {"method": "r²SCAN", "program": "dft", "energy_above_hull_meV_per_atom": 77, "magnetic_order": "antiferromagnetic"}, "notes_on_the_results": {"notes": ["At Sb the calculation gives a contact hyperfine field of size 3.6 T.", "By Löwdin's projections, Sb's valence shell holds 1.56 s and 3.90 p electrons, of which the p orbital along the axis of Vzz holds 1.28 electrons, and the two across it 1.31 each on average. These counts move charge from anions to cations, so they compare only between sites with like neighbours, and to about 0.03 electron. In our tests an imbalance of under 0.2 electron followed the gradient poorly. In a few test crystals an s electron was worth about −19 mm/s of shift, and a p electron +1.", "The remaining notes are on the crystal's structure and ground state.", "In its magnetic order, a distortion strains the crystal by up to 0.3% and shifts atoms by up to 0.01 Å, which is averaged out in the structure that is given."]}, "run_times": {"this_property": ["r²SCAN single point with electric field gradients, 2 runs (22 atoms, spin-polarised): 2.5 min (245 k-points) and 5.7 min (504 k-points) on 16 vCPUs (AMD EPYC).", "r²SCAN single point (22 atoms, 240 k-points, spin-polarised): 5.1 min on 16 vCPUs (Intel Xeon).", "Together these used 3.6 vCPU-hours."]}}